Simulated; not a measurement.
{"formula": "Rb2AgPdF6", "space_group": "Fm-3m", "property": "magnetic ground state among collinear orders", "method": {"name": "r²SCAN", "program": "dft", "known_error": "On oxides and halides that come out as metals without a U in our tests, it told rightly whether a magnet has a net moment or is an antiferromagnet in 25 of 44, and gave moments to 32 of 38 that have no magnetic order. Its competing phases and elements may have used any of our builds. Put on one zero, their energies agreed within 0.13 meV per atom in nine of ten, but about one magnetic run in fifty ended in another state."}, "notes": ["The moments are spins alone, and a site's is that within a sphere whose radius is about 0.4 of its atom's shortest bond.", "The polarisation is averaged over about 0.1 eV.", "Without a U, r²SCAN can turn an insulating oxide or halide with moments into a metal.", "r²SCAN can give a metal moments that are too large, or that the real one lacks, and can choose the wrong order."], "caution": "Some of these results are doubtful; see the notes after them.", "structure": {"cell": {"a": 8.675}, "sites": [["Rb", "8c", 0.25, 0.25, 0.25], ["Ag", "4a", 0, 0, 0], ["Pd", "4b", 0.5, 0.5, 0.5], ["F", "24e", 0.2616, 0, 0]], "relaxed_in": "r²SCAN", "starting_structure": "a calculated one from the Materials Project"}, "values": {"magnetic_order": "ferromagnetic", "kind_of_order_is_decided_in_this_method": true, "net_moment_μB_per_formula_unit": 1.0, "magnetisation_T": 0.071, "site_moments_μB": {"Ag": -0.13, "Pd": 0.84}, "spin_polarisation_at_fermi_level_percent": 100, "whole_band_gap_of_the_insulating_spin_eV": 1.83, "list_of_orders": [{"order": "parallel spins", "energy_meV_per_magnetic_atom": 0}, {"order": "spins opposed in 1/4 of the Pd–Pd pairs at 6.13 Å", "energy_meV_per_magnetic_atom": 46}, {"order": "spins opposed in 2/3 of the Pd–Pd pairs at 6.13 Å", "energy_meV_per_magnetic_atom": 62}, {"order": "spins opposed in half of the Pd–Pd pairs at 6.13 Å", "energy_meV_per_magnetic_atom": 73}]}, "ground_state": {"method": "r²SCAN", "program": "dft", "energy_above_hull_meV_per_atom": 0}, "notes_on_the_results": {"notes": ["By their coarse meshes of k-points, the list's energies can be several meV off.", "This is the lowest state found from 15 collinear starts. The list's distances and energies, per Pd, are from rougher runs with fewer k-points, on the structure relaxed from parallel spins. With the two compared states relaxed and with the full k-points, the best other state (spins opposed in 2/3 of the pairs at 6.13 Å) lies 47 meV per Pd higher. The list leaves out the state without moments, which lies at +230.", "The Pd ions lie on a symmetry axis and, by a rough count from the net moment, may have their d level partly filled. Uniform strains that split it led to no clearly lower state, but no run started from a Jahn–Teller distortion that alternates from ion to ion. So r²SCAN could have missed a gap that needs such a distortion, or an order of the orbitals or charges.", "It is a half-metal, with its gap in the minority spin."]}}